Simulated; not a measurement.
{"step": "SiBrCl* → SiBr* + Cl*", "face": "TaSi₂(10-12)", "about": "Part of a network of reactions for the thermal atomic layer deposition of TaSi2 on itself. The slab was cut from the crystal at rev-vdW-DF2's lattice (a = 4.800, c = 6.586 Å), and is 7.6 Å thick, with its lowest 52% of atoms held and Si outermost. In rev-vdW-DF2 it had the lowest surface energy of 24 endings of 6 low-index faces that aren't polar, each in its smallest cell, at chemical potentials midway between those of the film's equilibria with its two neighbouring solids. In rev-vdW-DF2's tests of this slab with Cl, CO and an adatom, a finer k-mesh than the energies' moved an energy of adsorption by up to 0.009 eV (0.6%), a wider cell (where the site was the same) by 0.01 eV (0.7%), and more held layers by 0.06 eV (3.8%), where the percentages are of those energies' mean size.", "method": "Plane-wave PAW DFT in our DFT code. rev-vdW-DF2 made the structures and vibrations, from starts that learned potentials proposed, and r²SCAN+rVV10, optB88-vdW and RPBE are single points on those structures. optB88-vdW is close kin to rev-vdW-DF2, so their agreement shows little, and RPBE has no dispersion, so it binds large fragments too weakly. A star marks what is adsorbed. Each fragment is alone in its cell on a clean face, where a film that grows is crowded and rough. Energies are electronic, with no zero-point energy unless they say so. The slab is Ta27Si60, with its lowest 45 atoms held, in a cell of 1.53 nm² by 25 Å, with a dipole correction. Its k-mesh is 2×2 shifted for structures and 3×3 shifted for energies, which are extrapolated from a Gaussian smearing of 0.2 eV. Each energy had a search for lower electronic states. rev-vdW-DF2's also tested for a magnet, and the other methods have spin only where it found one. Wavenumbers are with the slab held still, so by the reduced mass the stretch of a bond to one of its atoms is too low, by up to about half where that atom is much the lighter. Reactants and products are each at their lowest found, and apart, from runs that aren't among those timed here. Atoms count as bonded within 1.22 times the sum of their covalent radii plus 0.1 Å, and hollows of different stacking aren't told apart.", "search": "The learned potential PET-MAD began 18 scans and 40 guesses with the bonds half made, and refined the lowest, which it also tried at 24 other places. Another learned potential climbed from 32 copies of the lowest tops. DFT tried 3 of the lowest paths, and a lower one may exist. Moves between sites and conformers are taken to be faster than the step. One calculator jumped between all these structures, which is the likely cause of any warning on its trajectory's energy.", "known_errors": ["Against 15 barriers of small molecules on Ru, Rh, Ir and NiAl, derived from measurements (three are those of functionals that match molecular beams, one of them RPBE), the mean absolute error was 0.41 eV (46% of the mean size) in rev-vdW-DF2, 0.50 (55%) in r²SCAN+rVV10, 0.35 (39%) in optB88-vdW and 0.16 (18%) in RPBE. On average rev-vdW-DF2 put the 7 from the gas 0.56 eV (77%) too low, the 5 splittings on the surface 0.29 eV (31%) too low and the 3 recombinations 0.28 eV (22%) too high. In rev-vdW-DF2, 29 differences between them of over 0.2 eV (0.87 on average) were 58% off, and 86% had the right sign. So rev-vdW-DF2 missed our pass mark (0.2 eV and 25%, with differences under 50% off and 85% right in sign). RPBE met it. Trends between faces are barely tested. No measured case had a halogen, a precursor or a large ligand, or was on Mo or a silicide.", "A random 162 steps were searched again on PET-MAD alone, about three times as hard and from another seed. In rev-vdW-DF2 its top was over 0.1 eV lower (about 14% of a typical barrier) in 24, and that much higher in 11. Only 10 of the lower ones were converged saddles that lead to the products, and those were at most 0.5 eV lower.", "As a test of the program alone, VASP made r²SCAN+rVV10 single points on the same structures for 1099 steps of smaller fragments without spin. Its barriers differed from our DFT code's by a mean 0.004 eV (0.6% of their mean size), and by at most 0.03."], "outcome": "The top is a saddle that was converged on DFT's forces, with a negative curvature along its mode. DFT relaxations from its two sides gave the structures before and after it. Those could stop at 0.05 eV/Å, so either may be a shelf and no true minimum. The saddle's mode hardly changes the reacting Cl–Si distance, so it's mainly another motion, such as a turn, a slide or an approach to the slab.", "top_above_the_reactants_eV": {"rev-vdW-DF2": 0.28, "r²SCAN+rVV10": 0.28, "optB88-vdW": 0.31, "RPBE": 0.29, "range": "0.03 eV, 10% of their mean size (0.03 eV without RPBE)"}, "reaction_energy_eV": {"rev-vdW-DF2": -0.77, "r²SCAN+rVV10": -0.84, "optB88-vdW": -0.64, "RPBE": -0.56, "range": "0.28 eV, 40% of their mean size (0.20 eV without RPBE)", "signs": "agree"}, "rates": {"about": "By transition-state theory, at kT/h over the highest in free energy of the top and the two sides, with no tunnelling, diffusion or count of equivalent paths. Where two fragments meet, a constant is per site, and is to be multiplied by both coverages. The adsorbate's atoms vibrate harmonically on a rigid slab, with imaginary modes and those under 50 cm⁻¹ raised to that, which understates the entropy of what is loosely bound.", "°C": [200, 300, 400], "forward": {"rev-vdW-DF2_zero_point_change_to_the_top_eV": -0.01, "rev-vdW-DF2_prefactor_over_the_top_at_300_°C_per_s": "1.4e+12", "log10_rate_constant_per_s": {"rev-vdW-DF2": [9.2, 9.7, 10.1], "r²SCAN+rVV10": [9.3, 9.8, 10.1], "optB88-vdW": [8.9, 9.5, 9.9], "RPBE": [9.2, 9.7, 10.1], "range": [0.4, 0.3, 0.2], "range_without_RPBE": [0.4, 0.3, 0.2]}}, "backward": {"rev-vdW-DF2_zero_point_change_to_the_top_eV": 0.0, "rev-vdW-DF2_prefactor_over_the_top_at_300_°C_per_s": "3.8e+12", "log10_rate_constant_per_s": {"rev-vdW-DF2": [1.4, 3.3, 4.7], "r²SCAN+rVV10": [0.7, 2.7, 4.2], "optB88-vdW": [2.4, 4.2, 5.5], "RPBE": [3.6, 5.2, 6.3], "range": [2.9, 2.5, 2.1], "range_without_RPBE": [1.7, 1.5, 1.3]}}}, "in_rev-vdW-DF2": {"apart": {"SiBrCl*": "Si to 1 Si and 1 Ta", "Cl*": "Cl to 1 Si and 1 Ta", "SiBr*": "Si to 2 Si and 2 Ta"}, "along_the_path": {"before": {"eV_against_the_top_on_the_structures_mesh": -0.23, "parting_Cl1–Si2_Å": 2.08, "bonded": "Si to 2 Si and 1 Ta; Br to 1 Ta"}, "top": {"eV_against_the_top_on_the_structures_mesh": 0.0, "parting_Cl1–Si2_Å": 2.16, "bonded": "Si to 2 Si"}, "after": {"eV_against_the_top_on_the_structures_mesh": -0.52, "parting_Cl1–Si2_Å": 3.15, "bonded": "Cl to 1 Si and 1 Ta; Si to 3 Si and 2 Ta"}}, "at_the_top": {"bonds_to_the_slab_Å": {"Si2–Si(s)": [2.33, 2.39]}, "own_bonds_Å": {"Cl1–Si2": 2.16, "Si2–Br3": 2.25}, "bader_charge_e": -0.3, "bader_charges_e": {"Cl1": -0.72, "Si2": 1.05, "Br3": -0.63}, "work_function_eV": {"clean": 4.94, "with_it": 5.07}, "largest_move_of_a_slab_atom_Å": 0.15, "wavenumbers_cm-1": "29i 38 65 72 104 180 289 396 420", "structure_Å": "Cl1 0.00 0.00 2.29; Si2 -1.96 -0.16 1.38; Br3 -3.31 -0.35 3.17; Si(s) -3.03 1.10 -0.35; Si(s) -1.76 -1.99 -0.04"}}, "run_times": ["a search for a fragment's poses with the learned potential PET-MAD (90 atoms): 664 s on 16 vCPUs (AMD EPYC).", "a search for a step's saddles with the learned potential PET-MAD (90 atoms): 478 s on 16 vCPUs (AMD EPYC).", "rev-vdW-DF2 search for a saddle and its ends in our DFT code, with the learned potential PET-MAD choosing the steps, 2 runs (90 atoms): 247 to 1,633 s each on 16 vCPUs (AMD EPYC).", "rev-vdW-DF2 relaxation of a slab in our DFT code (87 atoms): 36 s on 16 vCPUs (AMD EPYC).", "rev-vdW-DF2 single point on a slab in our DFT code, with a search for lower electronic states, 3 runs (87 to 90 atoms): 24 to 416 s each on 16 vCPUs (AMD EPYC).", "r²SCAN+rVV10 single point on a slab in our DFT code, with a search for lower electronic states, 2 runs (87 to 90 atoms): 135 to 281 s each on 16 vCPUs (AMD EPYC).", "optB88-vdW single point on a slab in our DFT code, with a search for lower electronic states, 2 runs (87 to 90 atoms): 43 to 98 s each on 16 vCPUs (AMD EPYC).", "RPBE single point on a slab in our DFT code, with a search for lower electronic states, 2 runs (87 to 90 atoms): 48 to 88 s each on 16 vCPUs (AMD EPYC).", "searches for saddles and their ends with a learned potential, and not DFT (90 atoms): 21 s on one shared H100.", "rev-vdW-DF2 force constants of an adsorbate by finite differences in our DFT code (90 atoms): 348 s on 16 vCPUs (AMD EPYC)."]}